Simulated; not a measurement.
{"material": "amorphous Ti₆₉Nb₂₀Si₆La₅ oxide", "nominal_atomic_percent": {"La": 1.63, "Nb": 6.5, "O": 67.48, "Si": 1.95, "Ti": 22.44}, "how_its_cells_were_made": "The learned potential PET-MAD-S 1.6 cooled 6 melts of about 99 atoms (starting temperature 2900 to 3200 K) at 64 to 70 K/ps, with its pressure corrected to DFT's, to 45% of their starting temperature, and then to 300 K in a few ps. VASP, in r²SCAN+rVV10 without spin, then relaxed each glass's atoms and volume at 0 K. Springs kept the hot anions from pairing. So fast a quench leaves more disorder than a real glass has, and the composition may really crystallise or unmix.", "cell": "Number 3 of 6. One cell's values scatter about the glass's.", "atoms_in_the_cell": {"La": 2, "Nb": 6, "O": 66, "Si": 2, "Ti": 22}, "structure": {"method": "A learned potential's quench, last relaxed in r²SCAN+rVV10 by our DFT code.", "cubic_cell_side_angstrom": 10.733, "positions_angstrom": {"La": [[1.54, 2.31, 2.76], [3.18, 1.8, 8.77]], "Nb": [[10.39, 7.22, 6.82], [6.05, 4.59, 8.8], [9.43, 6.18, 9.57], [0.06, 10.03, 8.82], [2.54, 3.81, 5.68], [2.21, 6.73, 1.45]], "O": [[4.25, 8.06, 5.91], [3.29, 10.07, 7.13], [7.98, 4.11, 4.55], [8.46, 9.55, 1.9], [5.46, 0.59, 7.97], [5.98, 5.7, 4.23], [9.28, 7.75, 8.53], [2.47, 4.79, 7.27], [1.89, 9.39, 4.85], [0.63, 6.15, 2.24], [4.0, 10.65, 10.32], [2.84, 2.21, 6.46], [6.16, 3.66, 10.53], [1.26, 0.54, 9.15], [8.0, 4.1, 1.6], [10.21, 9.5, 10.5], [3.67, 1.15, 2.82], [9.46, 1.65, 4.23], [0.2, 0.12, 2.76], [6.58, 5.22, 6.96], [7.74, 1.22, 6.44], [10.24, 4.7, 0.12], [9.62, 0.24, 7.63], [7.32, 2.91, 8.19], [7.63, 7.48, 5.16], [10.21, 3.93, 2.99], [5.64, 3.52, 2.32], [5.11, 8.85, 8.65], [5.92, 6.11, 1.42], [5.69, 6.42, 9.16], [0.66, 2.38, 0.8], [1.02, 8.77, 7.81], [3.12, 5.0, 1.62], [9.38, 5.85, 6.08], [8.02, 5.18, 9.15], [6.45, 8.3, 3.07], [1.81, 8.58, 1.92], [6.36, 1.19, 2.78], [8.97, 7.12, 0.43], [0.88, 3.56, 4.93], [1.5, 3.67, 9.43], [6.96, 9.39, 6.9], [3.39, 3.38, 3.94], [1.61, 6.49, 10.49], [3.93, 4.73, 9.71], [4.96, 3.31, 7.87], [3.71, 2.42, 0.53], [9.68, 8.83, 6.12], [7.84, 10.23, 9.57], [5.56, 2.47, 5.31], [6.46, 8.76, 0.21], [1.29, 7.08, 5.98], [8.62, 1.55, 1.51], [3.34, 5.62, 4.98], [9.75, 3.15, 6.65], [10.16, 8.25, 3.59], [8.01, 10.1, 4.25], [6.16, 1.04, 0.21], [3.89, 7.29, 2.78], [8.41, 6.27, 2.89], [5.27, 10.39, 5.0], [9.79, 2.51, 9.41], [0.27, 5.91, 8.36], [4.87, 9.79, 2.05], [3.17, 7.06, 8.39], [4.02, 7.62, 0.13]], "Si": [[0.19, 3.25, 10.3], [4.45, 7.48, 9.27]], "Ti": [[8.97, 2.12, 7.82], [4.46, 6.77, 4.46], [8.47, 8.97, 0.2], [0.9, 9.22, 3.31], [6.13, 2.04, 7.0], [5.29, 7.97, 1.5], [6.81, 5.16, 2.6], [9.76, 5.23, 1.95], [9.11, 0.44, 2.84], [5.02, 9.62, 6.75], [4.49, 0.69, 1.07], [7.06, 2.47, 1.26], [9.62, 3.34, 4.8], [2.39, 8.6, 6.39], [7.54, 5.64, 5.56], [6.08, 10.26, 9.65], [6.11, 10.16, 3.47], [4.86, 2.34, 3.67], [2.14, 5.46, 8.88], [8.32, 8.07, 3.65], [4.36, 4.11, 0.64], [8.34, 10.15, 6.23]]}}, "density": {"method": "The volume that VASP's r²SCAN+rVV10 gave after the learned potential's quench.", "known_error": "It was 4% from the measured density (root mean square) in 45 oxide glasses and dense films.", "g_per_cm3": 4.03}, "thermal_conductivity": {"method": "Calculated by the harmonic theory of Allen and Feldman, in r²SCAN+rVV10 without spin, by our plane-wave PAW DFT code. That relaxed the cell's atoms again at its volume, to 0.003 eV/Å, and found its force constants by perturbation theory, at 500 eV and Γ. They were interpolated to 4×4×4 wavevectors, with the long-ranged forces of the Born charges. A mode's diffusivity sums its couplings to the others by the heat flux, and we gave that sum's delta function a Gaussian's standard deviation of 1.2 meV, which is four spacings of the lower half of the modes. The modes have Bose–Einstein statistics, and the structure is frozen at every temperature. Anharmonicity, the long free paths of sound waves, any electrons' heat and a film's interfaces are left out.", "known_error": "It usually reads low, and it failed its check on films. For about 55 bulk oxide glasses at room temperature, it gave a median 0.8 of the measured value, and 0.65 to 1.1 for eight in ten. About a quarter of those were measured as diffusivities, which we multiplied by our own heat capacities. For 19 oxide and nitride films the median was 0.8 too, but that range was 0.5 to 1.6, and it predicted the changes between one laboratory's films no better than assuming none. In–Zn and In–Ga–Zn oxides read 0.45 to 0.75, and no oxide of Hf or Zr could be checked. Other temperatures are nearly unchecked, and the cold values can be much lower still, as Si₃N₄'s was at 100 K.", "cautions": ["Some of these results are doubtful; see the notes after them."], "at_300_k_w_per_m_k": 1.0, "along_x_y_and_z_at_300_k_w_per_m_k": [0.987, 0.992, 1.02], "by_temperature_w_per_m_k": {"100 K": 0.48, "150 K": 0.679, "200 K": 0.822, "250 K": 0.925, "300 K": 1.0, "400 K": 1.1, "500 K": 1.16, "600 K": 1.19}, "notes_on_the_results": {"cautions": ["In this cell, some interpolated modes away from Γ are imaginary, and are left out."]}}, "dielectric_response": {"method": "Perturbation theory in r²SCAN+rVV10 by our DFT code, on a shifted 2×2×2 mesh, with the ions' part from the harmonic modes at Γ. One soft mode can dominate that part in a cell.", "known_error": "These weren't themselves checked against measurements. In 356 oxide cells both constants were a median 2% above those of a method in VASP, whose static constant erred by about 25% against measured oxides. That one was 1.6 to 1.8 times too high for five of nine films with much La or Zr, and only 0.4 to 0.6 of the four highest measured constants, those of Nb₂O₅, SrTa₂O₆, LaLuO₃ and a bismuth borate.", "electronic_dielectric_constant": 4.82, "static_dielectric_constant": 34.0, "mean_born_charges_e": {"La": 4.57, "Nb": 6.09, "O": -2.53, "Si": 4.14, "Ti": 5.14}}, "run_times": ["r²SCAN+rVV10 relaxation, perturbation theory with a field and Allen–Feldman sums in our DFT code (98 atoms): 512 s on 16 vCPUs (AMD EPYC)."]}